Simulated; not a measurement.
{"formula": "C8H12CoN2O4S", "space_group": "Pmc2_1", "property": "Bader charges", "method": {"name": "r²SCAN+rVV10, with Bader's analysis of the density", "program": "our DFT code", "known_error": "In our tests on over 100 crystals, our DFT code's and VASP's mean charges of an element differed by 0.01 e in the median, and by about 0.3 e at most, in perchlorates, where our DFT code's match a calculation with all the electrons."}, "notes": ["Sites are numbered by element in the order of the structure's list, and are given only where an element's atoms differ by 0.05 e or more.", "A Bader charge is not an oxidation state: in a salt it's usually smaller, and in an alloy it also counts how the atoms share the space.", "Our own script averages the atoms' charges, and gives any maximum of the density on a bond between two like atoms of a non-metal or metalloid to those atoms.", "The remaining notes are on the crystal's structure and ground state.", "Without a U, the gap in r²SCAN+rVV10 of a compound with moments on an open d shell can be several times too narrow.", "r²SCAN+rVV10 can choose the wrong magnetic order, or give one to a crystal that really has none."], "caution": "The crystal's structure or ground state is in some doubt; see the notes after the results.", "structure": {"cell": {"a": 10.743, "b": 4.759, "c": 9.691}, "sites": [["N", "4c", 0.3452, 0.045, 0], ["H", "2a", 0, 0.1376, 0.359], ["H", "2a", 0, 0.3933, 0.7125], ["H", "4c", 0.1997, 0.4199, 0.127], ["H", "4c", 0.215, 0.219, 0.4065], ["H", "4c", 0.2448, 0.0963, 0.8196], ["H", "4c", 0.335, 0.0146, 0.6002], ["H", "4c", 0.3685, 0.2528, 0.0042], ["Co", "2b", 0.5, 0.151, 0.4141], ["C", "2a", 0, -0.0292, 0.4356], ["C", "2a", 0, 0.4443, 0.1338], ["C", "4c", 0.1133, 0.131, 0.9839], ["C", "4c", 0.1129, 0.3405, 0.0846], ["C", "4c", 0.2295, 0.0059, 0.9221], ["O", "2b", 0.5, 0.106, 0.7448], ["O", "2b", 0.5, 0.4644, 0.5735], ["O", "4c", 0.3892, 0.4549, 0.2903], ["S", "2b", 0.5, 0.4148, 0.7249]], "relaxed_in": "r²SCAN+rVV10", "starting_structure": "a measured one from the Crystallography Open Database"}, "values": {"mean_charges_e": {"N": -1.15, "H": 0.17, "Co": 1.38, "C": 0.05, "O": -1.41, "S": 4.05}, "charges_of_unlike_sites_e": {"H1": 0.05, "H2": 0.05, "H3": 0.06, "H4": 0.05, "H5": 0.04, "H6": 0.4, "H7": 0.44, "C1": -0.05, "C2": -0.04, "C3": -0.04, "C4": -0.06, "C5": 0.35}, "mean_basin_volumes_Å3": {"N": 11.8, "H": 5.7, "Co": 9.7, "C": 10.4, "O": 14.7, "S": 3.5}}, "ground_state": {"method": "r²SCAN+rVV10", "program": "our DFT code", "energy_above_hull_meV_per_atom": 163, "magnetic_order": "ferromagnetic", "kind_of_order_is_decided_in_this_method": false}, "notes_on_the_results": {"notes": ["The remaining notes are on the crystal's structure and ground state.", "The magnetic order is undecided, since the lowest states are too close to rank with confidence."]}, "run_times": {"this_property": ["Our DFT code, r²SCAN+rVV10 single point with Bader charges (56 atoms, 84 k-points, spin-polarised): 94 s on 16 vCPUs (AMD EPYC)."]}}